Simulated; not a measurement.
{"formula": "Sc2Co3Ru", "space_group": "P6_3/mmc", "property": "Bader charges", "method": {"name": "r²SCAN, with Bader's analysis of the density", "program": "our DFT code", "known_error": "In our tests on over 100 crystals, our DFT code's and VASP's mean charges of an element differed by 0.01 e in the median, and by about 0.3 e at most, in perchlorates, where our DFT code's match a calculation with all the electrons."}, "notes": ["A Bader charge is not an oxidation state: in a salt it's usually smaller, and in an alloy it also counts how the atoms share the space.", "Our own script averages the atoms' charges, and gives any maximum of the density on a bond between two like atoms of a non-metal or metalloid to those atoms.", "Electrons between the atoms, as in an electride, count as an atom's unless the density has a maximum there.", "The remaining notes are on the crystal's structure and ground state.", "r²SCAN puts the magnetic metals Cr, Fe and Co too low in energy beside many of their compounds, so one that has been made can seem unstable, most of all where that element is among its competing phases.", "r²SCAN can give a metal moments that are too large, or that the real one lacks, and can choose the wrong order."], "values": {"mean_charges_e": {"Sc": 1.51, "Co": -0.58, "Ru": -1.27}, "mean_basin_volumes_Å3": {"Sc": 10.6, "Co": 14.8, "Ru": 20.3}}, "structure": {"cell": {"a": 4.848, "c": 8.453}, "sites": [["Sc", "4f", "1/3", "2/3", 0.0654], ["Co", "6h", 0.8298, 0.6596, 0.25], ["Ru", "2a", 0, 0, 0]], "relaxed_in": "r²SCAN", "starting_structure": "a calculated one from the Open Quantum Materials Database"}, "ground_state": {"method": "r²SCAN", "program": "our DFT code", "energy_above_hull_meV_per_atom": 6, "magnetic_order": "ferromagnetic"}, "run_times": {"this_property": ["Our DFT code, r²SCAN single point with Bader charges (12 atoms, 600 k-points, spin-polarised): 34 s on 16 vCPUs (AMD EPYC)."]}}